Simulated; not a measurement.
{"formula": "BaIn2O4", "space_group": "Fd-3m", "property": "refractive index and optical absorption", "method": {"name": "r²SCAN by independent particles, moved to HSE06's gap, without excitons, local fields, phonons or spin–orbit coupling", "program": "dft", "known_error": "In our tests on 54 crystals with direct gaps over 1.2 eV, it missed the refractive index measured below the gap by 3% on average, while Abbe numbers were about a quarter too high, and absorption near the edge was often only half the measured."}, "notes": ["The onsets share the error of HSE06's gap. In our tests on 31 oxides and halides of Zn, Cd, Ga, In, Ge, Sn or Sb, HSE06's gap was nearly always narrower than the measured one, by 0.55 eV on average.", "The remaining notes are on the crystal's structure and ground state.", "The gap of an oxide of Zn, Cd, In or tetravalent Sn in r²SCAN is often half the real one."], "caution": "The crystal's structure or ground state is in some doubt; see the notes after the results.", "structure": {"origin_choice": 2, "cell": {"a": 9.654}, "sites": [["Ba", "8a", 0.125, 0.125, 0.125], ["In", "16d", 0.5, 0.5, 0.5], ["O", "32e", 0.2717, 0.2717, 0.2717]], "relaxed_in": "r²SCAN", "starting_structure": "a calculated one from the Open Quantum Materials Database"}, "values": {"refractive_index_at_long_wavelengths": 1.95, "electronic_permittivity": 3.81, "refractive_index_at_589_nm": 2.0, "abbe_number": 25, "onset_of_direct_absorption_at_1_per_μm_eV": 3.61, "onset_above_band_gap_eV": 0.54, "onset_of_direct_absorption_at_10_per_μm_eV": 4.51, "direct_absorption_at_589_nm_per_μm": 0, "efficiency_of_an_ideal_solar_cell_0.5_μm_thick_by_direct_absorption_percent": 0.8}, "ground_state": {"method": "r²SCAN", "program": "dft", "energy_above_hull_meV_per_atom": 65, "magnetic_order": "none"}, "notes_on_the_results": {"notes": ["Every transition is moved up by 0.87 eV, which makes the least direct gap 3.24 eV, as in HSE06. The band gap in HSE06 is 3.07 eV, and without phonons nothing is absorbed between the two.", "The transition across r²SCAN's least direct gap, at Γ, is forbidden or nearly so: its Kane energy 2|p|²/m is under 0.01 eV. The first transition at that point whose mean Kane energy is 1 eV or more lies 0.37 eV higher.", "Direct absorption that is under 1 per μm, but can still matter in a thick piece, begins at the least direct gap of 3.24 eV.", "Up to 10 eV, the mean ε₂, smoothed, has peaks of 1.9 at 5.2 eV, 5.1 at 7.9 eV and 4.3 at 8.9 eV.", "Sunlight (AM1.5G) offers 1.5 mA/cm² above the band gap of 3.07 eV, of which a film 500 nm thick on a mirror, with no reflection at its front, absorbs 0.3 by direct transitions. With only the radiative loss of a perfect absorber with that gap, a film's efficiency would be 0.8%.", "The remaining notes are on the crystal's structure and ground state.", "The crystal lies 65 meV per atom above another structure of this formula, one from OQMD in space group P2_1/m.", "Another structure of this formula, one from the Materials Project in space group P2_1/c, lies 45 meV per atom below the crystal."]}, "run_times": {"this_property": ["HSE06 single point with band energies (14 atoms, 4×4×4 k-mesh, bands at 1 k-point): 26 s on 16 vCPUs (AMD EPYC).", "r²SCAN single point with independent-particle optics, 2 runs (14 atoms, 4×4×4 k-mesh): 8 s (1 k-point for the optics, 32 empty bands) and 1.9 min (57 empty bands) on 4 vCPUs (AMD EPYC).", "Together these used 15 vCPU-minutes."]}}